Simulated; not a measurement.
{"material": "amorphous SiO₂/largely crystalline HfO₂ with an oxide layer of 50% Ca and 50% Nb, at 3.6×10¹⁴ cations/cm²", "family": "thinner and thicker dipole layers between amorphous silica and largely crystalline hafnia", "design": {"dopant": "Ca", "codopant": "Nb", "share": 50, "cations": 4}, "added_cations_1e14_per_cm2": {"Ca": 1.81, "Nb": 1.81}, "method": "Learned potentials made this structure. NEP89 quenched the two films, and PET-MAD relaxed them, and then, with every mass set to 25 u, melted the middle of the stack at 5000 K, held it at 3200 K for 4.5 ps, cooled it to 1400 K in 9 ps and then to 100 K, and relaxed it. r²SCAN at 500 eV (PAW, Γ point, dipole correction) then relaxed it for up to 12 steps, towards 0.12 eV/Å. Atoms tagged 0 stayed where the potentials put them, and those tagged 2 moved as one body. The undoped stacks' and crystalline oxides' values were calculated beforehand in the DFT code, with the same PAW files. A threshold shift is the vacuum step of a blank, which is the same stack with a layer of HfO₂, less this stack's. The blank's layer has as many cations as this one. What HSE06 adds to the blank is taken from a blank with eight. No cell was tested for whether bonds still join the silica to the hafnia.", "check_against_measurements": "At this dose the method failed its check. With La, Al and Y, mean shifts from the blank were 0.165 V off, where predicting no shift gives 0.166, though the three came out in the measured order. From the stack with no layer, which wasn't the check's zero, they were 0.05 V off. The measured values were interpolated or scaled from other doses, and the other elements and quantities are unchecked at this one. No measured shift was compared for Ca. No measured shift was compared for Nb.", "limits": "There is no silicon channel, gate metal or fixed charge, and the layer was put at the interface by hand. The potentials have no explicit long-range electrostatics. PET-MAD's energies favour large dipoles more than r²SCAN's do, so it probably exaggerates differences between layers. The slab's free faces can set its gap. The melt's height is fixed by an assumed volume for each oxide, which the added thickness mostly repeats.", "note": "This is one small glass. Its step scatters from glass to glass by 0.6 to 1.2 V, depending on the layer, so only the mean of many is a prediction. A state's shares are as the DFT code divides it among the atoms, and another division would give other shares.", "zero_of_the_shifts": "The blank only adds HfO₂ to HfO₂, which should shift nothing, yet its vacuum step lies 0.21 ± 0.05 V from that of the stack with no layer, for an unknown cause. So the zero of these shifts is unsure by about that much, and those from the blank were mostly more negative than the measured ones.", "threshold_shift_of_all_cells_V": {"mean": -0.224, "standard_error": 0.067, "cells": 128, "mean_from_the_stack_with_no_layer": -0.011}, "r2SCAN": {"vacuum_step_hafnia_less_silica_eV": -2.481, "slab_gap_eV": 2.754, "highest_filled_state_shares": {"O": 0.95, "Si": 0.04, "Hf": 0.0, "Nb": 0.0, "Ca": 0.02}, "lowest_empty_state_shares": {"O": 0.4, "Si": 0.0, "Hf": 0.59, "Nb": 0.01, "Ca": 0.0}, "threshold_shift_V": 1.084, "largest_force_left_eV_per_angstrom": 0.079, "dopants": {"Ca": {"effective_coordination_number": 4.64, "oxygen_bond_angstrom": 2.312, "share_of_its_oxygens_on_Si": 0.5, "share_of_its_oxygens_on_Hf": 0.5}, "Nb": {"effective_coordination_number": 4.53, "oxygen_bond_angstrom": 1.921, "share_of_its_oxygens_on_Si": 0.27, "share_of_its_oxygens_on_Hf": 0.64}}, "Si_O_Si_bridges": 41, "oxygens_on_one_Si": 14, "O_O_bonds": 0}, "structure_from_the_learned_potentials": {"cell_angstrom": [10.5, 10.5, 28.0], "elements": "O Si Si Si O O O Si O O O Si Si O Si O Si Si Si O Si O O Si O O O Si Si O O O O O Si O O Si O O Si O O O O Si O O Si O O O O Si O Si O O O Si Si O O Si O O O O O O O O O O O O O O O Hf O O O Hf O O O Hf O O Hf O Hf O O O O Hf O O O Hf O O Hf O O Hf Hf Hf O O O Hf O Hf O O O O O Hf Hf Hf Hf O O O Hf Hf O O Hf O O O Hf Hf Hf O Hf O O O O O Nb O Ca O O O Nb O Ca", "tags": "00111100000110111001000110100110001110100111110011010100111110001101111012212111111212121221211121122221122121122121221212122111122212221121222111111111111", "positions_angstrom": [[3.377, 3.662, 5.996], [4.443, 4.417, 6.98], [7.405, 6.882, 8.933], [5.375, 1.549, 16.06], [7.676, 6.964, 13.15], [1.626, 5.255, 11.449], [4.053, 10.207, 8.444], [3.452, 9.07, 7.442], [10.32, 10.194, 5.809], [0.429, 7.787, 7.092], [9.6, 4.135, 7.307], [5.891, 9.426, 11.845], [5.209, 0.349, 9.349], [0.727, 4.237, 5.352], [3.04, 5.162, 14.754], [5.191, 1.945, 9.423], [0.843, 6.702, 11.338], [1.226, 7.245, 8.441], [0.24, 4.218, 8.426], [3.077, 4.21, 13.429], [5.361, 7.169, 6.924], [0.87, 9.965, 8.264], [9.397, 2.346, 5.318], [8.23, 6.2, 11.86], [0.812, 1.1, 10.199], [4.699, 8.564, 6.537], [8.23, 1.341, 14.263], [9.644, 3.925, 5.72], [10.428, 0.563, 8.939], [1.564, 7.72, 12.323], [9.09, 0.028, 9.68], [4.219, 6.012, 6.857], [7.773, 5.666, 7.952], [6.551, 6.678, 5.932], [1.205, 1.033, 11.78], [5.701, 4.143, 10.843], [10.16, 3.742, 9.821], [0.819, 9.331, 6.764], [4.232, 4.876, 15.875], [2.749, 7.837, 8.279], [1.814, 3.294, 6.198], [8.32, 8.222, 8.757], [8.31, 5.126, 15.355], [6.468, 10.244, 13.104], [5.487, 1.636, 14.462], [2.363, 3.919, 11.999], [6.019, 4.172, 6.587], [0.948, 5.666, 8.537], [7.825, 9.554, 9.54], [6.649, 10.364, 8.779], [9.992, 1.498, 7.686], [9.817, 6.37, 11.752], [1.41, 1.772, 5.788], [4.606, 3.362, 9.903], [2.364, 9.515, 6.313], [7.235, 5.285, 6.442], [7.963, 4.582, 12.073], [1.379, 2.628, 12.198], [0.788, 7.596, 9.967], [6.492, 3.877, 12.239], [6.804, 1.243, 13.562], [4.112, 3.984, 8.504], [5.928, 7.349, 8.452], [10.37, 1.303, 6.104], [7.461, 6.448, 10.468], [10.324, 0.723, 12.619], [1.483, 3.366, 7.796], [7.224, 9.057, 10.973], [5.01, 10.364, 10.866], [8.58, 9.196, 14.607], [3.344, 3.306, 10.885], [8.346, 4.826, 5.326], [3.158, 7.214, 16.972], [3.348, 5.385, 20.864], [10.346, 0.134, 20.861], [8.184, 1.773, 18.752], [6.846, 7.912, 20.674], [10.111, 3.325, 17.327], [10.35, 5.975, 17.39], [3.405, 5.698, 18.168], [5.078, 6.4, 19.009], [8.434, 7.839, 17.024], [6.174, 0.224, 16.58], [10.348, 3.911, 22.25], [10.221, 3.717, 14.095], [8.596, 2.617, 22.621], [10.355, 6.682, 14.954], [1.597, 1.247, 21.144], [1.46, 1.342, 18.881], [5.096, 7.869, 22.629], [3.348, 3.909, 22.246], [6.37, 6.785, 16.011], [5.099, 1.246, 21.144], [3.88, 1.656, 16.667], [1.626, 6.27, 19.121], [6.288, 2.821, 16.584], [3.346, 2.658, 20.66], [8.387, 7.234, 15.017], [2.12, 3.951, 18.28], [1.601, 5.057, 22.68], [3.347, 0.131, 20.858], [8.597, 6.503, 21.161], [1.596, 2.617, 22.614], [5.962, 4.394, 13.671], [3.291, 2.308, 18.456], [8.597, 10.314, 22.678], [10.348, 5.387, 20.868], [6.922, 6.88, 18.152], [10.346, 9.166, 22.256], [1.664, 7.846, 15.643], [3.151, 9.156, 14.979], [5.097, 2.616, 22.616], [10.34, 2.662, 20.663], [0.288, 4.713, 18.726], [5.098, 5.056, 22.679], [9.936, 8.033, 18.345], [10.338, 7.913, 20.675], [8.594, 7.87, 22.636], [8.978, 9.934, 18.534], [6.846, 2.66, 20.661], [6.055, 8.724, 18.208], [8.596, 1.25, 21.146], [6.528, 3.228, 18.625], [5.099, 6.498, 21.157], [6.848, 3.909, 22.249], [5.336, 1.316, 18.999], [2.411, 0.082, 12.197], [2.934, 6.708, 14.33], [2.958, 8.855, 13.029], [3.347, 9.165, 22.253], [6.849, 5.385, 20.866], [1.598, 10.312, 22.675], [10.1, 1.308, 17.964], [5.096, 10.312, 22.675], [1.594, 7.87, 22.628], [8.599, 5.058, 22.682], [6.29, 4.752, 15.612], [6.918, 10.414, 18.43], [6.847, 9.164, 22.255], [1.695, 4.871, 15.647], [1.597, 6.499, 21.158], [6.848, 0.132, 20.861], [3.345, 7.91, 20.672], [8.654, 6.514, 19.165], [0.846, 8.7, 17.253], [7.056, 4.877, 17.733], [9.821, 0.026, 14.418], [0.732, 9.316, 14.419], [9.607, 3.051, 11.809], [4.634, 3.841, 18.579], [4.814, 8.382, 12.433], [6.832, 2.278, 12.285], [10.255, 4.69, 15.548], [10.226, 0.786, 16.135], [4.885, 8.577, 16.181]]}, "structure_after_r2SCAN": {"cell_angstrom": [10.5, 10.5, 28.0], "elements": "O Si Si Si O O O Si O O O Si Si O Si O Si Si Si O Si O O Si O O O Si Si O O O O O Si O O Si O O Si O O O O Si O O Si O O O O Si O Si O O O Si Si O O Si O O O O O O O O O O O O O O O Hf O O O Hf O O O Hf O O Hf O Hf O O O O Hf O O O Hf O O Hf O O Hf Hf Hf O O O Hf O Hf O O O O O Hf Hf Hf Hf O O O Hf Hf O O Hf O O O Hf Hf Hf O Hf O O O O O Nb O Ca O O O Nb O Ca", "tags": "00111100000110111001000110100110001110100111110011010100111110001101111012212111111212121221211121122221122121122121221212122111122212221121222111111111111", "positions_angstrom": [[3.377, 3.662, 5.996], [4.443, 4.417, 6.98], [7.416, 6.907, 8.899], [5.276, 1.73, 15.956], [7.641, 7.069, 13.082], [1.648, 5.357, 11.417], [4.053, 10.207, 8.444], [3.452, 9.07, 7.442], [10.32, 10.194, 5.809], [0.429, 7.787, 7.092], [9.6, 4.135, 7.307], [5.904, 9.441, 11.835], [5.201, 0.359, 9.345], [0.727, 4.237, 5.352], [2.964, 5.293, 14.688], [5.174, 1.952, 9.466], [0.824, 6.776, 11.32], [1.226, 7.245, 8.441], [0.24, 4.218, 8.426], [3.04, 4.299, 13.403], [5.361, 7.169, 6.924], [0.87, 9.965, 8.264], [9.397, 2.346, 5.318], [8.226, 6.263, 11.833], [0.82, 1.146, 10.171], [4.699, 8.564, 6.537], [8.146, 1.467, 14.234], [9.644, 3.925, 5.72], [10.428, 0.563, 8.939], [1.512, 7.843, 12.284], [9.1, 0.041, 9.697], [4.219, 6.012, 6.857], [7.773, 5.666, 7.952], [6.551, 6.678, 5.932], [1.187, 1.132, 11.75], [5.681, 4.225, 10.79], [10.159, 3.759, 9.823], [0.819, 9.331, 6.764], [4.156, 5.042, 15.817], [2.749, 7.837, 8.279], [1.814, 3.294, 6.198], [8.312, 8.258, 8.723], [8.242, 5.278, 15.287], [6.424, 10.332, 13.072], [5.394, 1.751, 14.361], [2.34, 4.0, 11.965], [6.019, 4.172, 6.587], [0.948, 5.666, 8.537], [7.829, 9.58, 9.532], [6.651, 10.397, 8.785], [9.992, 1.498, 7.686], [9.817, 6.4, 11.758], [1.41, 1.772, 5.788], [4.592, 3.382, 9.902], [2.364, 9.515, 6.313], [7.235, 5.285, 6.442], [7.933, 4.655, 12.065], [1.333, 2.728, 12.169], [0.736, 7.635, 9.937], [6.456, 3.965, 12.188], [6.735, 1.341, 13.503], [4.112, 3.984, 8.504], [5.928, 7.349, 8.452], [10.37, 1.303, 6.104], [7.479, 6.496, 10.437], [10.285, 0.839, 12.576], [1.483, 3.366, 7.796], [7.245, 9.094, 10.978], [4.986, 10.334, 10.85], [8.522, 9.343, 14.527], [3.337, 3.344, 10.893], [8.346, 4.826, 5.326], [3.079, 7.388, 16.875], [3.25, 5.634, 20.762], [10.248, 0.383, 20.759], [8.094, 1.965, 18.676], [6.748, 8.161, 20.572], [10.029, 3.513, 17.26], [10.274, 6.154, 17.278], [3.318, 5.903, 18.085], [4.997, 6.617, 18.904], [8.38, 8.011, 16.932], [6.06, 0.418, 16.522], [10.249, 4.16, 22.148], [10.132, 3.788, 14.057], [8.497, 2.866, 22.519], [10.282, 6.82, 14.84], [1.499, 1.496, 21.042], [1.379, 1.556, 18.799], [4.998, 8.118, 22.527], [3.25, 4.158, 22.145], [6.301, 6.956, 15.926], [5.0, 1.495, 21.042], [3.786, 1.877, 16.562], [1.516, 6.505, 19.024], [6.198, 2.999, 16.471], [3.247, 2.907, 20.558], [8.346, 7.395, 14.93], [2.028, 4.172, 18.191], [1.503, 5.306, 22.579], [3.249, 0.38, 20.756], [8.499, 6.752, 21.059], [1.498, 2.866, 22.512], [5.897, 4.493, 13.606], [3.194, 2.528, 18.347], [8.499, 10.563, 22.576], [10.25, 5.636, 20.766], [6.854, 7.056, 18.024], [10.248, 9.415, 22.154], [1.565, 7.98, 15.519], [3.081, 9.285, 14.862], [4.999, 2.865, 22.514], [10.241, 2.911, 20.561], [0.193, 4.933, 18.638], [4.999, 5.305, 22.577], [9.876, 8.227, 18.238], [10.24, 8.162, 20.573], [8.496, 8.12, 22.534], [8.907, 10.129, 18.419], [6.748, 2.909, 20.559], [6.009, 8.909, 18.101], [8.498, 1.499, 21.044], [6.433, 3.406, 18.514], [5.001, 6.747, 21.055], [6.75, 4.158, 22.147], [5.232, 1.524, 18.906], [2.398, 0.192, 12.172], [2.872, 6.832, 14.244], [2.973, 8.936, 12.929], [3.249, 9.414, 22.151], [6.751, 5.634, 20.764], [1.5, 10.561, 22.573], [10.021, 1.487, 17.887], [4.998, 10.561, 22.574], [1.496, 8.119, 22.526], [8.501, 5.307, 22.58], [6.216, 4.92, 15.519], [6.832, 10.602, 18.353], [6.749, 9.413, 22.153], [1.604, 5.02, 15.556], [1.499, 6.748, 21.056], [6.75, 0.381, 20.759], [3.247, 8.159, 20.57], [8.581, 6.706, 19.067], [0.788, 8.857, 17.146], [6.97, 5.052, 17.648], [9.762, 0.181, 14.364], [0.652, 9.461, 14.368], [9.543, 3.095, 11.773], [4.549, 4.045, 18.492], [4.844, 8.394, 12.449], [6.786, 2.364, 12.223], [10.162, 4.801, 15.477], [10.181, 0.968, 16.07], [4.8, 8.747, 16.09]]}, "run_times": ["melt and quench of 2 cells with the learned potential PET-MAD, 64 runs (155 atoms): 2,238 to 5,243 s each on 4 vCPUs (AMD EPYC, Intel Xeon).", "r²SCAN relaxation, 128 runs (155 atoms): 98 to 640 s each on 16 vCPUs (AMD EPYC, Intel Xeon).", "HSE06 single point, 4 runs (155 atoms): 400 to 647 s each on 16 vCPUs (AMD EPYC)."]}